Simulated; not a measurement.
{"formula": "BaZrGe3O9", "space_group": "P-6c2", "property": "band gap under pressure", "method": {"name": "r²SCAN, from cells of slightly less and more volume with the shape and atoms relaxed, at 0 K", "program": "dft", "known_error": "In our tests of r²SCAN on nine mostly stiff crystals without moments, the gap's dE/d ln V was on average 1.0 eV from the measured one and its dE/dP 7 meV per GPa, though a soft crystal's error per GPa can be many times that."}, "notes": ["The remaining notes are on the crystal's structure and ground state.", "The gap in r²SCAN is typically 20 to 30% too narrow, by our tests."], "structure": {"cell": {"a": 6.947, "c": 10.492}, "sites": [["Ba", "2a", 0, 0, 0], ["Zr", "2c", "1/3", "2/3", 0], ["Ge", "6k", 0.4386, 0.0428, 0.25], ["O", "6k", 0.4021, 0.2772, 0.25], ["O", "12l", 0.0979, 0.4059, 0.1118]], "relaxed_in": "r²SCAN", "starting_structure": "a calculated one from the Open Quantum Materials Database"}, "values": {"gap_slope_with_pressure_meV_per_GPa": 43.5, "gap_slope_with_log_volume_eV": -4.15, "least_direct_gap_slope_with_log_volume_eV": -4.05, "hydrostatic_bulk_modulus_GPa": 95.4}, "ground_state": {"method": "r²SCAN", "program": "dft", "energy_above_hull_meV_per_atom": 12, "band_gap_eV": 4.45, "magnetic_order": "none"}, "notes_on_the_results": {"notes": ["With 2% less and more volume (steps of 0.02 in ln V), and the shape and atoms relaxed, the pressure changes by +2.01 and −1.81 GPa, which is a bulk modulus of 95.4 GPa. Each 1% of volume changes a by 0.40% and c by 0.20%.", "The r²SCAN gap changes by +81 meV when squeezed and by −85 meV when stretched, so dE/d ln V is −4.15 eV and dE/dP is 43.5 meV per GPa.", "The least direct gap changes by +79 meV when squeezed and by −83 meV when stretched, so its dE/d ln V is −4.05 eV and its dE/dP is 42.4 meV per GPa."]}, "run_times": {"this_property": ["r²SCAN relaxation in a fixed cell, 5 runs (28 atoms, 108 k-points): from 16 s (2 steps) to 33 s (5 steps) on 16 vCPUs (AMD EPYC), summing to 2.0 min.", "r²SCAN single point with band energies, 3 runs (28 atoms, 48 k-points): from 15 s (bands at 25 k-points) to 18 s (bands at 35 k-points) on 16 vCPUs (AMD EPYC), summing to 51 s.", "Together these used 46 vCPU-minutes."]}}